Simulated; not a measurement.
{"series": "A molecule breaks one of a surface atom's bonds (the etchant: HF; the surface: Ge(111), with one H on each top Ge atom; the site: 1; the bond: to *Ge (a back bond); the atom's end groups: I₃; the atom's bonds to the solid: 1; the added atom: Si)", "what_changes": "the proton's relay", "about": "These values are gathered from the members' own records, and the series may have further members that aren't given here. A pair of members is compared in the methods that have both. The methods disagree on it if two put it in opposite orders, each by more than any stated margin, and it's otherwise too close to tell if one is within that margin. Signs are counted likewise. A percentage is null where the mean size is within the margin. Agreement between methods doesn't show that they're right.", "quantities": [{"quantity": "the adsorption energy, in eV", "methods_and_checks": ["Plane-wave PAW DFT on slabs in VASP 6.6.1, with no zero-point terms. A learned potential proposed the structures, r²SCAN+rVV10 converged them, and any other method is a single point on those. Where 17 saddles from the same search were set against experiments, mostly for small molecules on silicon and metals, r²SCAN+rVV10's energy from the gas was off by 0.38 eV on average (70% of their mean size), and too low in 16. Against seven measured activation energies of eliminations from silanes, halodisilanes and germanes in the gas, r²SCAN+rVV10 with zero-point terms was off by 0.18 eV on average (8%), and missed our mark on the changes between like reactions (0.28 eV off, or about 100% of their mean size). On those molecules ωB97M-V (7%) and CCSD(T) (5%) met our marks. The highest step of one atom's removal didn't predict the measured activation energies of eight whole etches of Si and SiO₂, and missed our mark. Three of those, all by halogens or their atoms, had a stage for which no path to a stable product was found, and the other five were off by 0.8 eV on average (about 80%). These checks, and any counts of repeated searches, are from calculations in our DFT code, another code. The quickest 26 of 28 steps that were searched afresh in both codes had the same sort of outcome, though in one a search found only a part of the path. Their r²SCAN+rVV10 barriers and other energies differed by a mean 0.018 eV (under 2%), and by at most 0.05 eV but for two reaction energies (0.13 and 0.28 eV), whose searches probably found different products. The other 2 weren't compared. RPBE has no dispersion term, so can put a state that dispersion binds, as it does a large adsorbed molecule, far too high. The methods' agreement is therefore also counted without it. A value “on a cluster” is a hybrid's on the slab, corrected to the named method on a cluster that is cut from it, and so isn't independent of that hybrid's."], "members": [{"member": "H₂O", "note": "Its own record lists a doubt.", "r²SCAN+rVV10": -0.85, "HSE06-D3(BJ)": -0.79, "rev-vdW-DF2": -0.79, "RPBE": -0.27, "ωB97M-V on a cluster": -0.73}, {"member": "none", "note": "Its own record lists a doubt.", "r²SCAN+rVV10": -0.25, "HSE06-D3(BJ)": -0.21, "rev-vdW-DF2": -0.22, "RPBE": -0.02, "ωB97M-V on a cluster": -0.19}], "agreement": {"margin": 0.03, "all methods but RPBE and ωB97M-V on a cluster": {"on_each_member's_sign": {"agree": 2, "disagree": 0}, "on_each_pair's_order": {"agree": 1, "disagree": 0}}, "all methods": {"on_each_member's_sign": {"agree": 1, "disagree": 0, "too_close_to_tell": 1}, "on_each_pair's_order": {"agree": 1, "disagree": 0}}, "HSE06-D3(BJ) against r²SCAN+rVV10": {"on_each_member's_sign": {"agree": 2, "disagree": 0}, "on_each_pair's_order": {"agree": 1, "disagree": 0}, "mean_difference": 0.05, "mean_absolute_difference_as_percent_of_the_mean_size": 9.1, "mean_absolute_difference_in_changes_between_members_as_percent_of_their_mean_size": 3.3}, "rev-vdW-DF2 against r²SCAN+rVV10": {"on_each_member's_sign": {"agree": 2, "disagree": 0}, "on_each_pair's_order": {"agree": 1, "disagree": 0}, "mean_difference": 0.045, "mean_absolute_difference_as_percent_of_the_mean_size": 8.2, "mean_absolute_difference_in_changes_between_members_as_percent_of_their_mean_size": 5.0}, "RPBE against r²SCAN+rVV10": {"on_each_member's_sign": {"agree": 1, "disagree": 0, "too_close_to_tell": 1}, "on_each_pair's_order": {"agree": 1, "disagree": 0}, "mean_difference": 0.405, "mean_absolute_difference_as_percent_of_the_mean_size": 73.6, "mean_absolute_difference_in_changes_between_members_as_percent_of_their_mean_size": 58.3}, "ωB97M-V on a cluster against r²SCAN+rVV10": {"on_each_member's_sign": {"agree": 2, "disagree": 0}, "on_each_pair's_order": {"agree": 1, "disagree": 0}, "mean_difference": 0.09, "mean_absolute_difference_as_percent_of_the_mean_size": 16.4, "mean_absolute_difference_in_changes_between_members_as_percent_of_their_mean_size": 10.0}}}, {"quantity": "the reaction energy, in eV", "methods_and_checks": ["Plane-wave PAW DFT on slabs in VASP 6.6.1, with no zero-point terms. A learned potential proposed the structures, r²SCAN+rVV10 converged them, and any other method is a single point on those. Where 17 saddles from the same search were set against experiments, mostly for small molecules on silicon and metals, r²SCAN+rVV10's energy from the gas was off by 0.38 eV on average (70% of their mean size), and too low in 16. Against seven measured activation energies of eliminations from silanes, halodisilanes and germanes in the gas, r²SCAN+rVV10 with zero-point terms was off by 0.18 eV on average (8%), and missed our mark on the changes between like reactions (0.28 eV off, or about 100% of their mean size). On those molecules ωB97M-V (7%) and CCSD(T) (5%) met our marks. The highest step of one atom's removal didn't predict the measured activation energies of eight whole etches of Si and SiO₂, and missed our mark. Three of those, all by halogens or their atoms, had a stage for which no path to a stable product was found, and the other five were off by 0.8 eV on average (about 80%). These checks, and any counts of repeated searches, are from calculations in our DFT code, another code. The quickest 26 of 28 steps that were searched afresh in both codes had the same sort of outcome, though in one a search found only a part of the path. Their r²SCAN+rVV10 barriers and other energies differed by a mean 0.018 eV (under 2%), and by at most 0.05 eV but for two reaction energies (0.13 and 0.28 eV), whose searches probably found different products. The other 2 weren't compared. RPBE has no dispersion term, so can put a state that dispersion binds, as it does a large adsorbed molecule, far too high. The methods' agreement is therefore also counted without it. A value “on a cluster” is a hybrid's on the slab, corrected to the named method on a cluster that is cut from it, and so isn't independent of that hybrid's. A relay comes back unchanged, so it can't change this energy. Any differences here only show which forms of the surface and the product each case's search found."], "members": [{"member": "H₂O", "note": "Its own record lists a doubt.", "r²SCAN+rVV10": -0.67, "HSE06-D3(BJ)": -0.05, "rev-vdW-DF2": -0.42, "RPBE": -1.33, "ωB97M-V on a cluster": -0.38}, {"member": "none", "note": "Its own record lists a doubt.", "r²SCAN+rVV10": -0.67, "HSE06-D3(BJ)": -0.05, "rev-vdW-DF2": -0.42, "RPBE": -1.32, "ωB97M-V on a cluster": -0.38}], "agreement": {"margin": 0.03, "all methods but RPBE and ωB97M-V on a cluster": {"on_each_member's_sign": {"agree": 2, "disagree": 0}, "on_each_pair's_order": {"agree": 0, "disagree": 0, "too_close_to_tell": 1}}, "all methods": {"on_each_member's_sign": {"agree": 2, "disagree": 0}, "on_each_pair's_order": {"agree": 0, "disagree": 0, "too_close_to_tell": 1}}, "HSE06-D3(BJ) against r²SCAN+rVV10": {"on_each_member's_sign": {"agree": 2, "disagree": 0}, "on_each_pair's_order": {"agree": 0, "disagree": 0, "too_close_to_tell": 1}, "mean_difference": 0.62, "mean_absolute_difference_as_percent_of_the_mean_size": 92.5, "mean_absolute_difference_in_changes_between_members_as_percent_of_their_mean_size": null}, "rev-vdW-DF2 against r²SCAN+rVV10": {"on_each_member's_sign": {"agree": 2, "disagree": 0}, "on_each_pair's_order": {"agree": 0, "disagree": 0, "too_close_to_tell": 1}, "mean_difference": 0.25, "mean_absolute_difference_as_percent_of_the_mean_size": 37.3, "mean_absolute_difference_in_changes_between_members_as_percent_of_their_mean_size": null}, "RPBE against r²SCAN+rVV10": {"on_each_member's_sign": {"agree": 2, "disagree": 0}, "on_each_pair's_order": {"agree": 0, "disagree": 0, "too_close_to_tell": 1}, "mean_difference": -0.655, "mean_absolute_difference_as_percent_of_the_mean_size": 97.8, "mean_absolute_difference_in_changes_between_members_as_percent_of_their_mean_size": null}, "ωB97M-V on a cluster against r²SCAN+rVV10": {"on_each_member's_sign": {"agree": 2, "disagree": 0}, "on_each_pair's_order": {"agree": 0, "disagree": 0, "too_close_to_tell": 1}, "mean_difference": 0.29, "mean_absolute_difference_as_percent_of_the_mean_size": 43.3, "mean_absolute_difference_in_changes_between_members_as_percent_of_their_mean_size": null}}}]}